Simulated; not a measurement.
{"formula": "Ca12Al14O33", "space_group": "I-4", "property": "the optical frequencies, with the atoms that move in each", "method": {"name": "lattice dynamics at Γ, starting from the crystal as relaxed in PBE", "program": "our DFT code", "run_in": "PBE", "as_run": ["Our DFT code calculated the vibrations at Γ by perturbation theory in PBE, for the relaxed crystal."], "in_general": "The harmonic frequencies at the zone centre of the primitive cell are calculated in the ground state's own method and magnetic order, for a metal or an insulator. They leave out the longitudinal shift, anharmonicity and the rest of the zone, so they can't show that a crystal is stable. Against 15 or more crystals' measurements, r²SCAN's and HSE06's highest frequency was typically 2 or 3% off, more if soft. Our DFT code gives the force constants, or VASP the forces on displaced atoms, from which our own scripts take them. The scripts impose the crystal's symmetry and the acoustic sum rule, and find the modes.", "caveats": ["The real crystal has an extra oxide ion in a sixth of its cages, at random. This is an ordered model of it."]}, "notes": ["Our DFT code calculated the vibrations at Γ by perturbation theory in PBE, for the relaxed crystal."], "values": {"lowest_optical_vibration_at_Γ_in_cm⁻¹": 46, "highest_vibration_at_Γ_without_the_longitudinal_shift_in_cm⁻¹": 891}, "structure": {"cell": {"a": 12.111, "c": 12.007}, "sites": [["Ca", "4e", 0, 0, 0.3233], ["Ca", "4f", 0, 0.5, 0.514], ["Ca", "8g", 0.1117, 0.2468, 0.1232], ["Ca", "8g", 0.1353, 0.7534, 0.6235], ["Al", "2a", 0, 0, 0], ["Al", "2c", 0, 0.5, 0.25], ["Al", "8g", 0.0167, 0.7694, 0.857], ["Al", "8g", 0.0179, 0.7303, 0.3927], ["Al", "8g", 0.1258, 0.2503, 0.6257], ["O", "2b", 0, 0, 0.5], ["O", "8g", 0.035, 0.1917, 0.7232], ["O", "8g", 0.0368, 0.3086, 0.5256], ["O", "8g", 0.0581, 0.597, 0.3413], ["O", "8g", 0.0603, 0.8933, 0.921], ["O", "8g", 0.0672, 0.3179, 0.9365], ["O", "8g", 0.0698, 0.1943, 0.3074], ["O", "8g", 0.1477, 0.7118, 0.8158], ["O", "8g", 0.1535, 0.7796, 0.4275]], "relaxed_in": "PBE", "starting_structure": "a calculated one from the Alexandria database"}, "notes_on_the_results": {"notes": ["Optical vibrations at Γ in cm⁻¹, each with the element that has the largest share of its kinetic energy: 46 (×2, 76% O), 74 (72% Ca), 78 (×2, 75% O), 102 (48% O), 119 (×2, 52% O), 128 (58% O), 131 (×2, 54% Ca), 137 (58% Ca), 139 (69% Ca), 146 (×2, 58% Ca), 149 (56% Ca), 149 (×2, 44% O), 150 (53% Ca), 153 (58% Ca), 155 (54% O), 157 (×2, 77% Ca), 163 (64% Ca), 166 (58% Ca), 167 (×2, 46% Ca), 168 (58% Ca), 172 (45% O), 173 (×2, 59% Ca), 176 (75% Ca), 177 (57% Ca), 179 (51% O), 183 (×2, 49% Ca), 194 (×2, 66% Ca), 197 (54% O), 199 (53% O), 203 (×2, 46% O), 208 (47% Ca), 214 (×2, 52% O), 221 (48% O), 226 (×2, 50% O), 227 (50% O), 228 (69% O), 235 (69% O), 237 (48% O), 237 (×2, 54% Ca), 242 (53% Ca), 246 (×2, 58% O), 247 (69% Ca), 248 (47% Ca), 252 (×2, 59% Ca), 255 (58% O), 259 (×2, 57% O), 260 (65% O), 263 (60% O), 263 (64% O), 265 (×2, 61% O), 269 (46% O), 277 (×2, 57% O), 280 (57% O), 283 (66% O), 290 (69% O), 293 (×2, 63% O), 296 (79% O), 300 (81% O), 301 (×2, 68% O), 308 (80% O), 318 (85% O), 323 (×2, 54% O), 329 (70% O), 332 (48% O), 333 (×2, 50% O), 335 (49% O), 342 (×2, 55% O), 345 (68% O), 363 (71% O), 365 (×2, 74% O), 372 (78% O), 372 (78% O), 384 (×2, 61% O), 387 (80% O), 392 (×2, 78% O), 392 (75% O), 393 (68% O), 400 (69% O), 400 (×2, 73% O), 403 (76% O), 414 (77% O), 419 (×2, 78% O), 420 (79% O), 421 (74% O), 430 (60% O), 437 (×2, 60% O), 484 (×2, 57% O), 492 (62% O), 496 (70% O), 499 (60% O), 518 (61% O), 541 (67% O), 548 (×2, 60% O), 552 (61% O), 553 (55% Al), 562 (×2, 51% Al), 571 (54% O), 580 (×2, 64% Al), 584 (54% Al), 593 (×2, 68% Al), 596 (50% Al), 604 (61% Al), 606 (71% Al), 614 (56% Al), 624 (×2, 63% Al), 740 (71% O), 749 (×2, 58% O), 751 (59% O), 777 (75% O), 778 (×2, 71% O), 781 (63% O), 783 (73% O), 786 (×2, 67% O), 795 (×2, 74% O), 803 (74% O), 811 (72% O), 813 (72% O), 813 (×2, 72% O), 819 (55% O), 838 (78% O), 846 (84% O), 847 (×2, 76% O), 848 (85% O), 855 (86% O), 858 (×2, 82% O), 877 (81% O), 878 (76% O), 887 (×2, 75% O), 891 (74% O). In a polar crystal these are the transverse frequencies.", "Each element's frequency in cm⁻¹, if one of its atoms moved in every primitive cell, all in step, with the other atoms held, as a root mean square over sites and directions: Ca 222, Al 524 and O 500. The root mean square of all the frequencies at Γ, with the three acoustic ones as zero, is 464 cm⁻¹."]}, "run_times": {"this_calculation": ["Our DFT code, PBE DFPT Γ-point phonons with their ground state (59 atoms, 3×3×3 k-mesh): 93 min on 16 vCPUs (Intel Xeon)."]}}